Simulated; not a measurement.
{"formula": "LuAu2In", "space_group": "Fm-3m", "property": "orbital make-up of the electronic states", "method": {"name": "r²SCAN, with Löwdin's projections of the states", "program": "our DFT code", "known_error": "In our tests on 61 crystals, our DFT code and VASP agreed within 0.05 eV on a centre and 1 point on a share nine times in ten, but another choice of orbitals often changes a share by 10 to 60% of itself, and typically moves a centre by 0.1 eV, or by 0.3 for an early metal's d and 0.7 for a metal's p."}, "notes": ["Our DFT code projects the states on free atoms' orbitals, made orthogonal by Löwdin's method, and our own script averages over energy, so counts and shares are approximate.", "A shell's centre is the mean energy of the middle 80% of its filled states, over all its element's atoms, and its marks are the means around their 10% and 90% points. Its count includes its share of the bonds, so a formally empty shell has one too.", "Energies are from the Fermi level, and states are counted down to −12 eV, or −17 for Lu 5d, In 5s and In 5p. A shell may have gaps between its marks, so its centre is a mean and needn't be a level. Weight in a distant band can pull a mark far out, and the centre too.", "Densities of states are of both spins, and are converged to about 5%, except beside narrow peaks and in dips. Those at the Fermi level are averaged over about 0.1 eV, so beside a steep edge they take in its tail.", "The rest of the states lies in shells that aren't named, such as most elements' outer s, or in no orbital, as between the atoms. Most metals' empty p shells aren't projected on, so their neighbours' counts and shares take in part of that weight.", "The d shell of Lu is wide enough to take in part of the neighbours' states, so its weight in the filled states and at the Fermi level can be too high.", "r²SCAN puts Lu's filled 4f levels too high, so their centre is too shallow.", "These states are calculated without spin–orbit coupling, which would split Au 5d, In 5p and Lu 4f."], "values": {"filled_shells": {"Lu 5d": {"electrons_per_atom": 2.3, "centre_eV": -3.24, "lower_mark_eV": -6.8, "upper_mark_eV": -0.3}, "Lu 4f": {"electrons_per_atom": 14.0, "centre_eV": -5.36, "lower_mark_eV": -5.5, "upper_mark_eV": -5.1}, "Au 5d": {"electrons_per_atom": 9.6, "centre_eV": -5.03, "lower_mark_eV": -6.0, "upper_mark_eV": -3.8}, "In 5s": {"electrons_per_atom": 1.2, "centre_eV": -6.14, "lower_mark_eV": -8.7, "upper_mark_eV": -1.6}, "In 5p": {"electrons_per_atom": 2.5, "centre_eV": -3.4, "lower_mark_eV": -6.7, "upper_mark_eV": -0.5}}, "states_at_the_fermi_level_per_eV_per_atom": 0.39, "mean_states_per_eV_per_atom_in_ranges_from_the_fermi_level": {"−1.5 to 0 eV": 0.39, "−0.3 to 0 eV": 0.43, "0 to 0.3 eV": 0.32, "0 to 1.5 eV": 0.32}, "shares_at_the_fermi_level_percent": {"Lu 5d": 44, "In 5p": 28, "Au 5d": 11, "In 5s": 3, "the rest": 14}, "states_at_the_fermi_level_per_eV_per_atom_of_its_element": {"Lu 5d": 0.69, "Lu 4f": 0.001, "Au 5d": 0.088, "In 5s": 0.041, "In 5p": 0.44}}, "structure": {"cell": {"a": 6.863}, "sites": [["Lu", "4a", 0, 0, 0], ["Au", "8c", 0.25, 0.25, 0.25], ["In", "4b", 0.5, 0.5, 0.5]], "relaxed_in": "r²SCAN", "starting_structure": "a measured one from the Crystallography Open Database"}, "ground_state": {"method": "r²SCAN", "program": "our DFT code", "energy_above_hull_meV_per_atom": 10, "magnetic_order": "none"}, "notes_on_the_results": {"notes": ["Within 1.5 eV of the Fermi level the density of states, per eV and atom and averaged over about 0.1 eV, is highest (0.52) at +1.30 eV. Within 1.5 eV of the Fermi level it is lowest (0.23) at +0.70 eV."]}, "run_times": {"this_property": ["Our DFT code, r²SCAN single point with density of states (4 atoms, 9×9×9 k-mesh, 17×17×17 k-mesh for the density of states): 19 s on 4 vCPUs (AMD EPYC)."]}}